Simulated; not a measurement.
{"formula": "KSr2Cr2F11", "space_group": "I4/mmm", "property": "refractive index and optical absorption", "method": {"name": "r²SCAN+U by independent particles, moved to HSE06's gap, without excitons, local fields, phonons or spin–orbit coupling", "program": "dft", "known_error": "We have no test on magnets, and in our tests on 54 other crystals with direct gaps over 1.2 eV, it missed the refractive index measured below the gap by 3% on average."}, "notes": ["In a magnet one shift for all transitions is crude, and those within an ion's own shell, which colour many such crystals, are missing.", "The onsets share the error of HSE06's gap. In our tests on 44 magnetic insulators of 3d metals, HSE06 missed the measured gap, mostly an edge of absorption, by 0.7 eV on average, and was usually too wide.", "Coordinates of k are in the reciprocal axes of the conventional cell.", "The remaining notes are on the crystal's structure and ground state.", "In our tests on five chlorides and bromides, the gap in r²SCAN with a U was up to 1.5 eV too narrow. We have tested no fluoride, whose gap may be several eV too narrow.", "r²SCAN+U can choose the wrong magnetic order, or give one to a crystal that really has none."], "caution": "Some of these results are doubtful; see the notes after them.", "values": {"refractive_index_at_long_wavelengths": 1.47, "electronic_permittivity": 2.16, "refractive_index_at_589_nm": 1.48, "birefringence_at_long_wavelengths": 0.002, "birefringence_at_589_nm": 0.002, "abbe_number": 79, "onset_of_direct_absorption_at_1_per_μm_eV": 6.87, "onset_above_band_gap_eV": 0.91, "onset_of_direct_absorption_at_10_per_μm_eV": 6.9, "direct_absorption_at_589_nm_per_μm": 0, "efficiency_of_an_ideal_solar_cell_0.5_μm_thick_by_direct_absorption_percent": 0.0}, "structure": {"cell": {"a": 5.675, "c": 14.97}, "sites": [["K", "2a", 0, 0, 0], ["Sr", "4d", 0, 0.5, 0.25], ["Cr", "4e", 0, 0, 0.3737], ["F", "2b", 0, 0, 0.5], ["F", "4e", 0, 0, 0.2482], ["F", "16m", 0.2365, 0.2365, 0.364]], "relaxed_in": "r²SCAN+U (U = 1 eV on Cr)", "starting_structure": "a calculated one, made by putting other elements into a structure from the Materials Project or the Crystallography Open Database and relaxing it with the learned potential PET-OMat"}, "ground_state": {"method": "r²SCAN+U", "program": "dft", "energy_above_hull_meV_per_atom": 24, "magnetic_order": "antiferromagnetic"}, "notes_on_the_results": {"notes": ["Every transition is moved up by 1.78 eV, which makes the least direct gap 6.03 eV, as in HSE06. The band gap in HSE06 is 5.96 eV, and without phonons nothing is absorbed between the two.", "The transition across r²SCAN+U's least direct gap, at the zone-boundary point k = (0, 0, 1), is forbidden or nearly so: its Kane energy 2|p|²/m is under 0.01 eV. No transition at that point up to 3.0 eV higher has a mean Kane energy of 1 eV.", "Direct absorption that is under 1 per μm, but can still matter in a thick piece, begins at the least direct gap of 6.03 eV.", "Some polarisation reaches 1 per μm at 6.15 eV, but from 6.22 to 6.86 eV none does, and only at 6.91 eV do they all. By axis, it is first reached at 6.15 eV across c and 6.86 eV along c. In between, the strongest absorption falls back to 0.00 per μm, at 6.66 eV.", "Up to 13 eV, the mean ε₂, smoothed by 0.1 eV, has peaks of 0.36 at 6.9 eV, 1.9 at 8.8 eV, 2.7 at 10.2 eV and 1.5 at 12.2 eV.", "A weaker band lies below the main absorption, and the onset at 1 per μm may be either's."]}, "run_times": {"this_property": ["HSE06 single point with band energies (16 atoms, 32 k-points, bands at 4 k-points, spin-polarised): 43 s on 16 vCPUs (AMD EPYC).", "r²SCAN+U single point with independent-particle optics (16 atoms, 200 k-points, 100-point k-mesh for the optics, 138 bands, k·p interpolation between the k-points, spin-polarised): 3.9 min on 4 vCPUs (Intel Xeon).", "r²SCAN+U single point with independent-particle optics (16 atoms, 200 k-points, 1 k-point for the optics, 49 empty bands, spin-polarised): 79 s on 16 vCPUs (Intel Xeon).", "Together these used 48 vCPU-minutes."]}}